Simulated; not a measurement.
{"formula": "Sr2Pd3Sn4", "space_group": "Fmmm", "property": "electric field gradients and quadrupole couplings", "method": {"name": "r²SCAN", "program": "our DFT code", "known_error": "In our tests on 74 crystals, 83 quadrupole couplings of various elements lay typically 10% from the measured ones, and within 25% four times in five, though small ones can be far off."}, "notes": ["The gradients are for atoms at rest. Vzz is the tensor's principal value of largest size. A coupling is the size of eQVzz/h, for the isotope's tabulated quadrupole moment Q (Stone, IAEA, INDC(NDS)-0833, 2021). A site's number counts its element's sites in the structure's order.", "Spin–orbit coupling is left out, which can move the gradients at and beside Sn. In our tests it moved some heavy elements' by next to nothing, and Bi's in Bi₂Se₃ by over half."], "caution": "Some of these results are doubtful; see the notes after them.", "values": {"sites": {"Sr": {"Vzz_1e21_V_per_m2": 3.94, "asymmetry": 0.61, "isotope": "87Sr", "quadrupole_coupling_size_MHz": 29.1, "highest_NQR_line_MHz": 4.7}, "Pd1": {"Vzz_1e21_V_per_m2": -3.77, "asymmetry": 0.18, "Vzz_axis": "along b", "isotope": "105Pd", "quadrupole_coupling_size_MHz": 60.1, "highest_NQR_line_MHz": 17.9}, "Pd2": {"Vzz_1e21_V_per_m2": 3.06, "asymmetry": 0.2, "Vzz_axis": "at 75° to its shortest bond (to Sn)", "isotope": "105Pd", "quadrupole_coupling_size_MHz": 48.9, "highest_NQR_line_MHz": 14.6}, "Sn": {"Vzz_1e21_V_per_m2": -15.8, "asymmetry": 0.22}}}, "structure": {"cell": {"a": 5.975, "b": 10.656, "c": 13.658}, "sites": [["Sr", "8i", 0, 0, 0.368], ["Pd", "4a", 0, 0, 0], ["Pd", "8e", 0.25, 0.25, 0], ["Sn", "16m", 0, 0.1714, 0.1529]], "relaxed_in": "r²SCAN", "starting_structure": "a calculated one from the Alexandria database"}, "ground_state": {"method": "r²SCAN", "program": "our DFT code", "energy_above_hull_meV_per_atom": 125, "magnetic_order": "none"}, "notes_on_the_results": {"notes": ["By Löwdin's projections, Pd1's d orbitals hold 9.41 electrons, and dxy + dx²−y² − (dxz + dyz)/2 − dz² is +0.07, with z along the axis of Vzz; Pd2's d orbitals hold 9.35 electrons, and dxy + dx²−y² − (dxz + dyz)/2 − dz² is −0.11, with z along the axis of Vzz. These counts move charge from anions to cations, so they compare only between sites with like neighbours, and to about 0.03 electron. A positive imbalance makes Vzz more positive, but uneven p orbitals, which aren't counted, often outweigh it.", "The gradient at Pd1 and Pd2 is what is left of large parts that cancel. In our repeats of gradients over 0.3 × 10²¹ V/m² that passed our other checks, our DFT code's and VASP's sizes differed by over a quarter at 3 of 36 sites of Pd and 12 of 55 of Pt.", "At Sr and Sn, a coarser mesh of k-points may change the gradient by up to a quarter, or by 0.04 × 10²¹ V/m² where it is small."]}, "run_times": {"this_property": ["Our DFT code, r²SCAN single point with electric field gradients, 2 runs (9 atoms): 12 s (864 k-points) and 23 s (1,920 k-points) on 16 vCPUs (AMD EPYC).", "Our DFT code, r²SCAN single point (9 atoms, 480 k-points): 54 s on 4 vCPUs (Intel Xeon).", "Together these used 13 vCPU-minutes."]}}